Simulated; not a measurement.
{"formula": "Li9Co7O16", "space_group": "P-1", "property": "relaxed structure and formation energy", "method": {"name": "r²SCAN+U (U = 2.3 eV on Co)", "program": "dft", "known_error": "On oxides and halides with a U in our tests, it missed measured formation enthalpies by 0.03 eV per atom and volumes by 1% on average. Its competing phases and elements may have used any of our builds. Put on one zero, their energies agreed within 0.13 meV per atom in nine of ten, but about one magnetic run in fifty ended in another state."}, "notes": ["A learned potential took the relaxation's first steps, and DFT finished it. No distortion of lower symmetry was looked for, except any that an order of spins or orbitals brings, so the crystal may be unstable against one.", "The hull is built from a list of measured and predicted phases of these elements, in the same method. Most of those were relaxed by a learned potential and then loosely by DFT, which in a few left the potential's cell as it was.", "The energies of the metals with a U, and of O₂, F₂ and Cl₂, each have a shift that is fitted to measured formation enthalpies.", "A label such as Li1 counts that element's sites, in the structure's order.", "The formation energy is relative to bcc Li, Co's fitted energy and O₂'s fitted energy.", "The relaxed crystal is itself among the listed phases, one from the Materials Project.", "In our tests on oxides, the gap in r²SCAN with a U missed measured ones by 0.5 eV on average, and was about as often too wide as too narrow.", "r²SCAN+U can choose the wrong magnetic order, or give one to a crystal that really has none."], "caution": "Some of these results are doubtful; see the notes after them.", "values": {"formation_energy_eV_per_atom": -1.684, "energy_above_hull_meV_per_atom": 9, "band_gap_eV": 1.1, "gap_is_direct": true, "least_direct_gap_eV": 1.1, "density_g_per_cm3": 4.77, "volume_Å3_per_atom": 7.96, "magnetic_order": "antiferromagnetic", "kind_of_order_is_decided_in_this_method": true, "net_moment_μB_per_formula_unit": 0.0, "dimensions_of_bonding": 3, "is_polar": false, "nearest_neighbours_Å": {"Co–O": 1.83, "Li–O": 1.99}, "neighbours": {"Li1": "6 O (2 at 2.02 and 4 at 2.03 Å) [LiO₆ octahedron, angles 83 to 97°]", "Li2, Li3 and Li4": "6 O at 1.99 to 2.23 Å [LiO₆ octahedron, uneven bonds, angles 80 to 99°]", "Li5": "6 O (1 at 2.07, 2 at 2.10 and 3 at 2.11 Å) [LiO₆ octahedron, angles 83 to 96°]", "Co1, Co2 and Co4": "6 O at 1.89 to 1.94 Å [CoO₆ octahedron, angles 84 to 96°]", "Co3": "6 O at 1.83 to 1.92 Å [CoO₆ octahedron, angles 84 to 95°]", "O1, O2 and O6": "2 Co at 1.83 to 1.90 Å and 4 Li at 1.99 to 2.11 Å", "O3, O4, O5, O7 and O8": "3 Co at 1.90 to 1.94 Å and 3 Li at 2.05 to 2.23 Å"}, "shortest_distances_of_other_pairs_Å": {"Li–Li": 2.66, "Li–Co": 2.76, "Co–Co": 2.78}, "lowest_mixture_of_other_formulas": [{"formula": "LiCoO2", "space_group": "R-3m", "share_of_atoms": 0.625, "formation_energy_eV_per_atom": -1.699, "structure_is_from": "the Materials Project"}, {"formula": "Li2CoO3", "space_group": "C2/m", "share_of_atoms": 0.375, "formation_energy_eV_per_atom": -1.682, "structure_is_from": "the Materials Project"}], "energy_above_that_mixture_meV_per_atom": 9}, "structure": {"cell": {"a": 6.323, "b": 6.352, "c": 7.427, "alpha": 75.43, "beta": 65.25, "gamma": 71.69}, "sites": [["Li", "1a", 0, 0, 0], ["Li", "2i", 0.0558, 0.4319, 0.8268], ["Li", "2i", 0.1875, 0.3134, 0.4346], ["Li", "2i", 0.2997, 0.1856, 0.0617], ["Li", "2i", 0.432, 0.059, 0.691], ["Co", "1h", 0.5, 0.5, 0.5], ["Co", "2i", 0.1252, 0.8758, 0.6256], ["Co", "2i", 0.2472, 0.7544, 0.2456], ["Co", "2i", 0.3739, 0.626, 0.8753], ["O", "2i", 0.0531, 0.7204, 0.8889], ["O", "2i", 0.0724, 0.1518, 0.7128], ["O", "2i", 0.176, 0.6115, 0.5164], ["O", "2i", 0.2035, 0.0178, 0.3493], ["O", "2i", 0.2946, 0.4865, 0.1481], ["O", "2i", 0.3446, 0.8795, 0.9828], ["O", "2i", 0.4272, 0.3562, 0.7707], ["O", "2i", 0.4538, 0.7673, 0.6022]], "relaxed_in": "r²SCAN+U (U = 2.3 eV on Co)", "before_relaxation": {"source": "a calculated one from the Materials Project", "space_group": "P-1", "cell": {"a": 6.302, "b": 6.307, "c": 7.416, "alpha": 75.47, "beta": 65.23, "gamma": 72.01}, "sites": [["Li", "1a", 0, 0, 0], ["Li", "2i", 0.063, 0.4285, 0.8175], ["Li", "2i", 0.1856, 0.3132, 0.4353], ["Li", "2i", 0.3055, 0.1838, 0.0606], ["Li", "2i", 0.4271, 0.0603, 0.6955], ["Co", "1h", 0.5, 0.5, 0.5], ["Co", "2i", 0.1243, 0.8763, 0.6278], ["Co", "2i", 0.2477, 0.7534, 0.2467], ["Co", "2i", 0.3719, 0.6281, 0.8762], ["O", "2i", 0.0552, 0.7192, 0.8877], ["O", "2i", 0.0789, 0.1483, 0.7123], ["O", "2i", 0.175, 0.6103, 0.5201], ["O", "2i", 0.2017, 0.0178, 0.3519], ["O", "2i", 0.297, 0.4844, 0.1471], ["O", "2i", 0.3454, 0.8815, 0.9773], ["O", "2i", 0.4241, 0.3583, 0.7714], ["O", "2i", 0.4525, 0.7678, 0.6031]]}}, "notes_on_the_results": {"notes": ["Through its 6 O, each Li shares edges with 6 to 7 Li and 5 to 6 Co, and corners with 0 to 6 Li (Li–O–Li 169 to 171°) and 0 to 6 Co. Through its 6 O, Co1 shares edges with 6 Li and 6 Co, and corners with 6 Li. Through their 6 O, Co2 to Co4 each share edges with 7 Li and 5 Co, and corners with 6 Li.", "Another structure of this formula, one from the Materials Project in space group C2/m, lies 4 meV per atom below the crystal, which counts as a tie, and has nearly the same volume.", "Occupations of the d shells' natural orbitals, out of 1 for each spin, with U = 2.3 eV on Co: Co1, 1.00 × 2, 0.99, 0.33 × 2 in both spins; Co2, 1.00, 0.99 × 2, 0.34, 0.32 in both spins; Co3, majority 1.00 × 3, 0.54, 0.50 and minority 1.00 × 2, 0.49, 0.35, 0.25; Co4, 1.00, 0.99 × 2, 0.34, 0.32 in both spins.", "The electrons with a U may settle in several states, and this is the lowest that a search found in this cell.", "The band gap is direct, at the zone-boundary point k = (0.5, 0, 0.5). Here k is in the reciprocal axes of the conventional cell."]}, "run_times": {"relaxation_and_ground_state": ["The learned potential PET-OMat, first guess at the structure, which DFT may not use (32 atoms): 10 s on 4 vCPUs (Intel Xeon).", "r²SCAN+U single point, 42 runs: from 11 s (32 atoms, 45 k-points, light settings) to 3.6 min (32 atoms, 100 k-points, spin-polarised, light settings) on 16 vCPUs, summing to 45 min.", "r²SCAN+U search for the lowest filling of the orbitals, 3 runs (32 atoms, 12 k-points, spin-polarised, light settings): 2.1 to 33 min each on 4 vCPUs (Intel Xeon), summing to 65 min.", "r²SCAN+U relaxation (32 atoms, 80 k-points, spin-polarised, 7 steps): 1.7 min on 16 vCPUs (Intel Xeon).", "r²SCAN+U single point with band energies, 2 runs (32 atoms, 175 k-points, spin-polarised): 2.6 min (bands at 37 k-points) and 3.9 min (bands at 156 k-points) on 16 vCPUs (Intel Xeon).", "Together these used 19 vCPU-hours."]}}